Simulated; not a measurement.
{"formula": "BaAg2Al4", "space_group": "Cmmm", "property": "electric field gradients and quadrupole couplings", "method": {"name": "r²SCAN", "program": "dft", "known_error": "In our tests on 74 crystals, 83 quadrupole couplings of various elements lay typically 10% from the measured ones, and within 25% four times in five, though small ones can be far off."}, "notes": ["The gradients are for atoms at rest. Vzz is the tensor's principal value of largest size. A coupling is the size of eQVzz/h, for the isotope's tabulated quadrupole moment Q (Stone, IAEA, INDC(NDS)-0833, 2021). A site's number counts its element's sites in the structure's order."], "caution": "Some of these results are doubtful; see the notes after them.", "values": {"sites": {"Ba": {"Vzz_1e21_V_per_m2": -1.99, "asymmetry": 0.75, "isotope": "137Ba", "quadrupole_coupling_size_MHz": 11.4, "highest_NQR_line_MHz": 6.19}, "Ag": {"Vzz_1e21_V_per_m2": null}, "Al1": {"Vzz_1e21_V_per_m2": 1.55, "asymmetry": 0.96, "Vzz_axis": "along a", "isotope": "27Al", "quadrupole_coupling_size_MHz": 5.51, "highest_NQR_line_MHz": 1.47}, "Al2": {"Vzz_1e21_V_per_m2": 0.88, "asymmetry": 0.88, "Vzz_axis": "along c", "isotope": "27Al", "quadrupole_coupling_size_MHz": 3.11, "highest_NQR_line_MHz": 0.838}}}, "structure": {"cell": {"a": 4.406, "b": 15.893, "c": 4.292}, "sites": [["Ba", "2a", 0, 0, 0], ["Ag", "4j", 0, 0.4049, 0.5], ["Al", "4i", 0, 0.306, 0], ["Al", "4j", 0, 0.1908, 0.5]], "relaxed_in": "r²SCAN", "starting_structure": "a calculated one from the Alexandria database"}, "ground_state": {"method": "r²SCAN", "program": "dft", "energy_above_hull_meV_per_atom": 100, "magnetic_order": "none"}, "notes_on_the_results": {"notes": ["In 10²¹ V/m², Vzz comes out as −0.77 (asymmetry 0.35) at Ag. That isn't given as a value, since it changes much with the k-points.", "By Löwdin's projections, Al1's p orbital along the axis of Vzz holds 0.64 electrons, and the two across it 0.79 each on average; Al2's p orbital along the axis of Vzz holds 0.63 electrons, and the two across it 0.74 each on average. These counts move charge from anions to cations, so they compare only between sites with like neighbours, and to about 0.03 electron. In our tests an imbalance of under 0.2 electron followed the gradient poorly.", "At Ba, a coarser mesh of k-points may change the gradient by up to a quarter, or by 0.04 × 10²¹ V/m² where it is small.", "Where the asymmetry is near 1, Vzz's sign and axis say little."]}, "run_times": {"this_property": ["r²SCAN single point with electric field gradients, 2 runs (7 atoms): 8 s (1,200 k-points) and 14 s (2,688 k-points) on 16 vCPUs (AMD EPYC).", "r²SCAN single point (7 atoms, 576 k-points): 14 s on 4 vCPUs (AMD EPYC).", "Together these used 6.8 vCPU-minutes."]}}